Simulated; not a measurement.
{"material": "PbHfO₃/KNbO₃ on PbHfO₃(001)", "family": "junctions of perovskite oxides", "design": {"substrate": "PbHfO3", "face": "001", "first": "PbHfO3", "second": "KNbO3"}, "junction": "PbHfO₃/KNbO₃ on PbHfO₃(001)", "structure": "perovskite", "substrate": "PbHfO₃", "face": "(001)", "method": {"program": "dft", "version": "0.2.0 for most permittivities and relaxations of superlattices", "settings": "PAW at 520 eV. Each layer is relaxed in r²SCAN as a strained bulk crystal. Its band edges are those of a dielectric-dependent hybrid, which is PBE0 with its share of exact exchange set once to the inverse of the layer's electronic permittivity in r²SCAN. r²SCAN adds the shifts from a finer k-mesh and from spin–orbit coupling. The potentials at the atoms of an r²SCAN superlattice line up the two layers, whose middles are held while the interfaces relax, and the barriers are the mean of its two interfaces'."}, "check_against_measurements": {"summary": "The barrier for holes was compared with five measured junctions (Schafranek et al., 2011; Treske et al., 2015; Baniecki et al., 2017; Kim et al., 2019; Hoffmann et al., 2026), which are too few for a verdict. Two of the five are photoemission values that their authors think 0.3 and 0.4 eV too small, and two more junctions were left out since laboratories disagree. Its mean error was 0.58 eV in a value, more than the measured values' mean size of 0.34 eV, and 0.43 eV in a change between two junctions, which beats predicting no change (0.73 eV) only through one of the five. Two barriers calculated as 1.1 eV were measured as 0.16 and 0.30 eV, and one calculated as −0.54 eV as 0.15 eV. HSE06, which hadn't been chosen beforehand, did better on the same five, with 0.37 eV in a value and 0.16 eV in a change. The barrier for electrons did worse than predicting no change, with a mean error of 1.2 eV on six junctions, whose values were derived from valence offsets and gaps, or from tunnelling fits that their authors call underestimates (Kim et al., 2017 and 2019; Cho et al., 2021). Alloys and the gaps are unchecked.", "properties": {"barrier for holes": {"bar": "missed, with too few cases, an error in a change of 0.43 eV, against a bar of 0.35 and 0.73 for predicting no change, and an error in a value of 0.58 eV, against a bar of 0.17", "least_change_taken_as_resolved": "0.75 eV"}}, "failed": {"barrier for electrons": "an error in a change of 0.83 eV, against a bar of 0.13 and 0.27 for predicting no change"}}, "warnings": "An alloy is one small ordered cell, the interfaces are undoped, and the atoms don't vibrate. Whether a layer could be grown, or would relax its strain, separate or take another structure, is untested. Each bulk layer keeps a centre of inversion, so a ferroelectric is calculated unpolarised. The superlattice's free planes can polarise. In five junctions with a titanate, barring their moves in the plane changed the r²SCAN line-up by up to 0.05 eV. Relaxed in the DFT code's r²SCAN, eleven alloys' lattice constants lay from 0.1% below to 0.8% above the interpolated ones, so an alloy's strains can be out by that much. Two B cations in equal amounts are in rock-salt order, whose gap may be far from a random alloy's. The layers share an AO plane at one interface and a BO₂ plane at the other, and the barriers are the mean of the two. Those planes leave no charge even where the cations' valences differ, so any electron gas is left out.", "definitions": "The barrier for electrons is the second layer's conduction edge less the first's, and that for holes is the first's valence edge less the second's. Of the four methods, the last is the result, and the only one that the check against measurements speaks of. The substrate only sets the lattice in the plane. Strain is positive under tension, against a lattice that in an alloy is interpolated linearly between calculated ones.", "barriers_from_the_first_layer_into_the_second_eV": {"r²SCAN": {"electrons": -1.681, "holes": 0.325}, "HSE06": {"electrons": -1.639, "holes": 0.571}, "dielectric-dependent hybrid": {"electrons": -1.62, "holes": 0.479}, "that hybrid with spin–orbit coupling": {"electrons": -1.284, "holes": 0.469}}, "calculated_alignment": "staggered (type II)", "layers": [{"material": "PbHfO₃", "is_an_ordered_model_of_an_alloy": false, "strains_along_the_cell_vectors_in_the_plane_percent": [0.0, 0.0], "principal_strains_in_the_plane_percent": [0.0, 0.0], "strain_along_the_growth_percent": -0.1, "mean_bonds_A": {"Hf–O": 2.089}, "mean_B_O_B_angles_degrees": {"in the plane": 159.4, "across the plane": 159.1}, "electronic_permittivity_r2scan": 5.77, "share_of_exact_exchange": 0.173, "orbitals_of_the_edges_r2scan": {"valence": {"O 2p": 0.765, "Pb 6s": 0.226}, "conduction": {"O 2s": 0.151, "O 2p": 0.065, "Hf 5s": 0.009, "Hf 6s": 0.007, "Hf 5d": 0.074, "Pb 6p": 0.692}}, "gap_eV": {"r²SCAN": 3.124, "HSE06": 3.696, "dielectric-dependent hybrid": 3.843, "that hybrid with spin–orbit coupling": 3.484}, "structure_before_relaxing_A": {"symbols": ["O", "O", "O", "O", "O", "O", "O", "O", "O", "O", "O", "O", "Hf", "Hf", "Hf", "Hf", "Pb", "Pb", "Pb", "Pb"], "cell": [[5.814, 0.0, 0.0], [0.0, 5.814, 0.0], [0.0, 0.0, 8.222]], "positions": [[1.30815, 1.59885, -0.205556], [4.21515, 1.30815, 0.205556], [1.59885, 4.50585, -0.205556], [4.50585, 4.21515, 0.205556], [0.290692, 0.0, 2.0555], [2.616308, 2.907, 2.0555], [1.30815, 1.59885, 4.316556], [4.21515, 1.30815, 3.905444], [1.59885, 4.50585, 4.316556], [4.50585, 4.21515, 3.905444], [-0.290692, 0.0, 6.1665], [3.197692, 2.907, 6.1665], [0.0, 0.0, 0.0], [2.907, 2.907, 0.0], [0.0, 0.0, 4.111], [2.907, 2.907, 4.111], [2.907, 0.0, 2.0555], [0.0, 2.907, 2.0555], [2.907, 0.0, 6.1665], [0.0, 2.907, 6.1665]]}, "structure_after_relaxing_A": {"symbols": ["O", "O", "O", "O", "O", "O", "O", "O", "O", "O", "O", "O", "Hf", "Hf", "Hf", "Hf", "Pb", "Pb", "Pb", "Pb"], "cell": [[5.814, 0.0, 0.0], [0.0, 5.814, 0.0], [0.0, 0.0, 8.213996]], "positions": [[1.283316, 1.622323, 7.927614], [4.190316, 1.284677, 0.286381], [1.623684, 4.529323, 7.927614], [4.530684, 4.191677, 0.286381], [0.377226, 0.03562, 2.053499], [2.529774, 2.94262, 2.053499], [1.283316, 1.622323, 4.393379], [4.190316, 1.284677, 3.820616], [1.623684, 4.529323, 4.393379], [4.530684, 4.191677, 3.820616], [5.436774, -0.03562, 6.160497], [3.284226, 2.87138, 6.160497], [0.0, -0.0, 0.0], [2.907, 2.907, 0.0], [0.0, -0.0, 4.106998], [2.907, 2.907, 4.106998], [2.946276, -0.061024, 2.053499], [-0.039276, 2.845976, 2.053499], [2.867724, 0.061024, 6.160497], [0.039276, 2.968024, 6.160497]]}}, {"material": "KNbO₃", "is_an_ordered_model_of_an_alloy": false, "strains_along_the_cell_vectors_in_the_plane_percent": [2.87, 2.87], "principal_strains_in_the_plane_percent": [2.87, 2.87], "strain_along_the_growth_percent": -1.0, "mean_bonds_A": {"Nb–O": 2.03}, "mean_B_O_B_angles_degrees": {"in the plane": 180.0, "across the plane": 180.0}, "electronic_permittivity_r2scan": 5.91, "share_of_exact_exchange": 0.169, "orbitals_of_the_edges_r2scan": {"valence": {"O 2p": 1.0}, "conduction": {"Nb 4d": 1.0}}, "gap_eV": {"r²SCAN": 1.768, "HSE06": 2.627, "dielectric-dependent hybrid": 2.703, "that hybrid with spin–orbit coupling": 2.67}, "structure_before_relaxing_A": {"symbols": ["O", "O", "O", "O", "O", "O", "O", "O", "O", "O", "O", "O", "Nb", "Nb", "Nb", "Nb", "K", "K", "K", "K"], "cell": [[5.814, 0.0, 0.0], [0.0, 5.814, 0.0], [0.0, 0.0, 7.857633]], "positions": [[1.30815, 1.59885, -0.196469], [4.21515, 1.30815, 0.196469], [1.59885, 4.50585, -0.196469], [4.50585, 4.21515, 0.196469], [0.290659, 0.0, 1.964408], [2.616341, 2.907, 1.964408], [1.30815, 1.59885, 4.125285], [4.21515, 1.30815, 3.732348], [1.59885, 4.50585, 4.125285], [4.50585, 4.21515, 3.732348], [-0.290659, 0.0, 5.893225], [3.197659, 2.907, 5.893225], [0.0, 0.0, 0.0], [2.907, 2.907, 0.0], [0.0, 0.0, 3.928817], [2.907, 2.907, 3.928817], [2.907, 0.0, 1.964408], [0.0, 2.907, 1.964408], [2.907, 0.0, 5.893225], [0.0, 2.907, 5.893225]]}, "structure_after_relaxing_A": {"symbols": ["O", "O", "O", "O", "O", "O", "O", "O", "O", "O", "O", "O", "Nb", "Nb", "Nb", "Nb", "K", "K", "K", "K"], "cell": [[5.814, 0.0, 0.0], [0.0, 5.814, 0.0], [0.0, 0.0, 7.911913]], "positions": [[1.453648, 1.453352, 7.912109], [4.360648, 1.453648, -0.000195], [1.453352, 4.360352, 7.912109], [4.360352, 4.360648, -0.000195], [-2.8e-05, 0.000111, 1.977978], [2.907028, 2.907111, 1.977978], [1.453648, 1.453352, 3.955762], [4.360648, 1.453648, 3.956152], [1.453352, 4.360352, 3.955762], [4.360352, 4.360648, 3.956152], [5.814028, -0.000111, 5.933935], [2.906972, 2.906889, 5.933935], [-0.0, 0.0, 0.0], [2.907, 2.907, 0.0], [-0.0, -0.0, 3.955957], [2.907, 2.907, 3.955957], [2.907208, 0.000297, 1.977978], [-0.000208, 2.907297, 1.977978], [2.906792, -0.000297, 5.933935], [0.000208, 2.906703, 5.933935]]}}], "superlattice": {"thicknesses_A": {"KNbO₃": 21.8, "PbHfO₃": 26.7}, "atoms_held": [1, 3, 6, 8, 11, 14, 17, 20, 23, 26, 29, 31, 34, 36, 39, 42, 45, 48, 51, 53, 56, 59, 63, 66, 70, 73, 76, 79, 82, 85, 89, 92, 95, 98, 102, 105, 108, 111, 115, 118], "structure_before_relaxing_A": {"symbols": ["O", "O", "O", "O", "O", "O", "O", "O", "O", "O", "O", "O", "O", "O", "O", "O", "O", "O", "O", "O", "O", "O", "O", "O", "O", "O", "O", "O", "O", "O", "O", "O", "O", "Nb", "Nb", "Nb", "Nb", "Nb", "Nb", "Nb", "Nb", "Nb", "Nb", "Nb", "K", "K", "K", "K", "K", "K", "K", "K", "K", "K", "K", "O", "O", "O", "O", "O", "O", "O", "O", "O", "O", "O", "O", "O", "O", "O", "O", "O", "O", "O", "O", "O", "O", "O", "O", "O", "O", "O", "O", "O", "O", "O", "O", "O", "O", "O", "O", "O", "O", "O", "Hf", "Hf", "Hf", "Hf", "Hf", "Hf", "Hf", "Hf", "Hf", "Hf", "Hf", "Hf", "Hf", "Pb", "Pb", "Pb", "Pb", "Pb", "Pb", "Pb", "Pb", "Pb", "Pb", "Pb", "Pb", "Pb"], "cell": [[5.814, 0.0, 0.0], [0.0, 5.814, 0.0], [0.0, 0.0, 48.453248]], "positions": [[1.453648, 1.453352, 0.000196], [1.453648, 1.453352, 7.912109], [1.453648, 1.453352, 15.824022], [4.360648, 1.453648, 7.911718], [4.360648, 1.453648, 15.823631], [1.453352, 4.360352, 0.000196], [1.453352, 4.360352, 7.912109], [1.453352, 4.360352, 15.824022], [4.360352, 4.360648, 7.911718], [4.360352, 4.360648, 15.823631], [5.813972, 0.000111, 1.977978], [5.813972, 0.000111, 9.889891], [5.813972, 0.000111, 17.801804], [2.907028, 2.907111, 1.977978], [2.907028, 2.907111, 9.889891], [2.907028, 2.907111, 17.801804], [1.453648, 1.453352, 3.955762], [1.453648, 1.453352, 11.867675], [1.453648, 1.453352, 19.779588], [4.360648, 1.453648, 3.956152], [4.360648, 1.453648, 11.868065], [4.360648, 1.453648, 19.779978], [1.453352, 4.360352, 3.955762], [1.453352, 4.360352, 11.867675], [1.453352, 4.360352, 19.779588], [4.360352, 4.360648, 3.956152], [4.360352, 4.360648, 11.868065], [4.360352, 4.360648, 19.779978], [2.8e-05, 5.813889, 5.933935], [2.8e-05, 5.813889, 13.845848], [2.906972, 2.906889, 5.933935], [2.906972, 2.906889, 13.845848], [2.906972, 2.906889, 21.757761], [0.0, 0.0, -0.0], [0.0, 0.0, 7.911913], [0.0, 0.0, 15.823826], [2.907, 2.907, 7.911913], [2.907, 2.907, 15.823826], [0.0, 0.0, 3.955957], [0.0, 0.0, 11.86787], [0.0, 0.0, 19.779783], [2.907, 2.907, 3.955957], [2.907, 2.907, 11.86787], [2.907, 2.907, 19.779783], [2.907208, 0.000297, 1.977978], [2.907208, 0.000297, 9.889891], [2.907208, 0.000297, 17.801804], [5.813792, 2.907297, 1.977978], [5.813792, 2.907297, 9.889891], [5.813792, 2.907297, 17.801804], [2.906792, 5.813703, 5.933935], [2.906792, 5.813703, 13.845848], [0.000208, 2.906703, 5.933935], [0.000208, 2.906703, 13.845848], [0.000208, 2.906703, 21.757761], [1.283316, 1.622323, 23.524878], [1.283316, 1.622323, 31.738874], [1.283316, 1.622323, 39.95287], [4.190316, 1.284677, 24.097641], [4.190316, 1.284677, 32.311637], [4.190316, 1.284677, 40.525633], [4.190316, 1.284677, 0.286381], [1.623684, 4.529323, 23.524878], [1.623684, 4.529323, 31.738874], [1.623684, 4.529323, 39.95287], [4.530684, 4.191677, 24.097641], [4.530684, 4.191677, 32.311637], [4.530684, 4.191677, 40.525633], [4.530684, 4.191677, 0.286381], [0.377226, 0.03562, 25.864759], [0.377226, 0.03562, 34.078755], [0.377226, 0.03562, 42.292751], [2.529774, 2.94262, 25.864759], [2.529774, 2.94262, 34.078755], [2.529774, 2.94262, 42.292751], [1.283316, 1.622323, 28.204639], [1.283316, 1.622323, 36.418635], [1.283316, 1.622323, 44.632631], [4.190316, 1.284677, 27.631876], [4.190316, 1.284677, 35.845872], [4.190316, 1.284677, 44.059868], [1.623684, 4.529323, 28.204639], [1.623684, 4.529323, 36.418635], [1.623684, 4.529323, 44.632631], [4.530684, 4.191677, 27.631876], [4.530684, 4.191677, 35.845872], [4.530684, 4.191677, 44.059868], [5.436774, 5.77838, 21.757761], [5.436774, 5.77838, 29.971757], [5.436774, 5.77838, 38.185753], [5.436774, 5.77838, 46.399749], [3.284226, 2.87138, 29.971757], [3.284226, 2.87138, 38.185753], [3.284226, 2.87138, 46.399749], [0.0, 0.0, 23.81126], [0.0, 0.0, 32.025256], [0.0, 0.0, 40.239252], [2.907, 2.907, 23.81126], [2.907, 2.907, 32.025256], [2.907, 2.907, 40.239252], [2.907, 2.907, 0.0], [0.0, 0.0, 27.918258], [0.0, 0.0, 36.132254], [0.0, 0.0, 44.34625], [2.907, 2.907, 27.918258], [2.907, 2.907, 36.132254], [2.907, 2.907, 44.34625], [2.946276, 5.752976, 25.864759], [2.946276, 5.752976, 34.078755], [2.946276, 5.752976, 42.292751], [5.774724, 2.845976, 25.864759], [5.774724, 2.845976, 34.078755], [5.774724, 2.845976, 42.292751], [2.867724, 0.061024, 21.757761], [2.867724, 0.061024, 29.971757], [2.867724, 0.061024, 38.185753], [2.867724, 0.061024, 46.399749], [0.039276, 2.968024, 29.971757], [0.039276, 2.968024, 38.185753], [0.039276, 2.968024, 46.399749]]}, "structure_after_relaxing_A": {"symbols": ["O", "O", "O", "O", "O", "O", "O", "O", "O", "O", "O", "O", "O", "O", "O", "O", "O", "O", "O", "O", "O", "O", "O", "O", "O", "O", "O", "O", "O", "O", "O", "O", "O", "Nb", "Nb", "Nb", "Nb", "Nb", "Nb", "Nb", "Nb", "Nb", "Nb", "Nb", "K", "K", "K", "K", "K", "K", "K", "K", "K", "K", "K", "O", "O", "O", "O", "O", "O", "O", "O", "O", "O", "O", "O", "O", "O", "O", "O", "O", "O", "O", "O", "O", "O", "O", "O", "O", "O", "O", "O", "O", "O", "O", "O", "O", "O", "O", "O", "O", "O", "O", "Hf", "Hf", "Hf", "Hf", "Hf", "Hf", "Hf", "Hf", "Hf", "Hf", "Hf", "Hf", "Hf", "Pb", "Pb", "Pb", "Pb", "Pb", "Pb", "Pb", "Pb", "Pb", "Pb", "Pb", "Pb", "Pb"], "cell": [[5.814, 0.0, 0.0], [0.0, 5.814, 0.0], [0.0, 0.0, 48.453248]], "positions": [[1.440146, 1.407428, -0.152217], [1.453648, 1.453352, 7.912109], [1.418278, 1.412294, 15.818175], [4.360648, 1.453648, 7.911718], [4.328171, 1.490357, 15.831499], [1.494835, 4.4226, -0.142023], [1.453352, 4.360352, 7.912109], [1.418868, 4.397716, 15.814724], [4.360352, 4.360648, 7.911718], [4.328173, 4.322183, 15.828698], [5.869715, -0.02493, 1.972355], [5.813972, 0.000111, 9.889891], [5.775838, -0.009348, 17.799111], [2.884735, 2.85147, 2.039636], [2.907028, 2.907111, 9.889891], [2.819571, 2.908468, 17.781537], [1.412679, 1.423214, 3.987508], [1.453648, 1.453352, 11.867675], [1.431412, 1.406092, 19.796567], [4.408606, 1.418063, 3.959673], [4.360648, 1.453648, 11.868065], [4.332826, 1.487665, 19.708866], [1.488115, 4.341669, 3.983401], [1.453352, 4.360352, 11.867675], [1.429374, 4.394548, 19.804728], [4.329084, 4.341503, 3.958324], [4.360352, 4.360648, 11.868065], [4.324667, 4.33329, 19.730848], [-0.004052, 5.784567, 5.940485], [2.8e-05, 5.813889, 13.845848], [2.915037, 2.871021, 5.949167], [2.906972, 2.906889, 13.845848], [2.95939, 2.835893, 21.700783], [-0.090579, 0.039426, 0.030173], [0.0, 0.0, 7.911913], [0.206774, -0.002255, 15.82027], [2.907, 2.907, 7.911913], [3.112955, 2.906609, 15.826146], [0.005542, 0.210245, 3.982678], [0.0, 0.0, 11.86787], [0.207156, -0.002324, 19.761438], [2.905947, 3.129167, 3.958217], [2.907, 2.907, 11.86787], [3.118572, 2.914276, 19.757716], [2.879285, 0.067361, 1.99314], [2.907208, 0.000297, 9.889891], [3.018695, 0.001643, 17.778881], [5.804437, 2.983474, 2.002177], [5.813792, 2.907297, 9.889891], [5.928556, 2.904281, 17.786039], [2.910138, 5.873165, 5.970079], [2.906792, 5.813703, 13.845848], [-0.000763, 2.964448, 5.970022], [0.000208, 2.906703, 13.845848], [0.079498, 2.937831, 21.755644], [1.313375, 1.609369, 23.764367], [1.283316, 1.622323, 31.738874], [1.298672, 1.616719, 39.988983], [4.163215, 1.231521, 23.860608], [4.190316, 1.284677, 32.311637], [4.215993, 1.303711, 40.50055], [4.428011, 1.418709, -0.011233], [1.71904, 4.602058, 23.597685], [1.623684, 4.529323, 31.738874], [1.655183, 4.553217, 39.965947], [4.565401, 4.173617, 23.964507], [4.530684, 4.191677, 32.311637], [4.570618, 4.1647, 40.475015], [4.463158, 4.361578, 0.000164], [0.322985, -0.191603, 25.856285], [0.377226, 0.03562, 34.078755], [0.346094, -0.103597, 42.2934], [2.646995, 3.09819, 25.860554], [2.529774, 2.94262, 34.078755], [2.643811, 3.073368, 42.290071], [1.304772, 1.613181, 28.130998], [1.283316, 1.622323, 36.418635], [1.304649, 1.596791, 44.538498], [4.197333, 1.282904, 27.672909], [4.190316, 1.284677, 35.845872], [4.209799, 1.288374, 44.1362], [1.652808, 4.546754, 28.18784], [1.623684, 4.529323, 36.418635], [1.704861, 4.58486, 44.504728], [4.581752, 4.156533, 27.697879], [4.530684, 4.191677, 35.845872], [4.615779, 4.120545, 44.203026], [5.604525, 5.810897, 21.694489], [5.473481, 5.708359, 29.967453], [5.436774, 5.77838, 38.185753], [5.795062, 5.687222, 46.429805], [3.287477, 2.939169, 29.974561], [3.284226, 2.87138, 38.185753], [3.182354, 2.961404, 46.397958], [0.056112, 0.017287, 23.79694], [0.0, 0.0, 32.025256], [-0.025282, 0.01601, 40.227012], [2.898181, 2.908543, 23.80692], [2.907, 2.907, 32.025256], [2.913255, 2.891554, 40.223781], [2.8444, 2.915103, -0.008379], [-0.023083, 0.038255, 27.925259], [0.0, 0.0, 36.132254], [-0.034675, 0.027344, 44.331271], [2.92189, 2.891597, 27.930355], [2.907, 2.907, 36.132254], [2.864234, 2.867352, 44.347014], [2.835565, 5.661399, 25.816573], [2.946276, 5.752976, 34.078755], [2.784851, 5.621008, 42.328112], [5.776387, 3.062493, 25.843644], [5.774724, 2.845976, 34.078755], [5.699069, 2.953965, 42.290585], [3.091624, 0.106942, 21.880868], [2.833225, 0.003436, 29.960066], [2.867724, 0.061024, 38.185753], [2.592896, -0.043156, 46.444542], [0.002788, 3.051893, 29.946207], [0.039276, 2.968024, 38.185753], [-0.19913, 3.10168, 46.422059]]}}, "run_times": ["r²SCAN relaxation of a strained layer in the DFT code, 4 runs (20 atoms): 17 to 100 s each on 16 vCPUs (AMD EPYC, Intel Xeon).", "r²SCAN bands and permittivity of a strained layer in the DFT code, 2 runs (20 atoms): 109 to 128 s each on 16 vCPUs (Intel Xeon).", "r²SCAN, HSE06, dielectric-dependent hybrid and spin–orbit levels of a strained layer in the DFT code, 2 runs (20 atoms): 96 to 195 s each on 16 vCPUs (AMD EPYC).", "r²SCAN relaxation of the superlattice (120 atoms): 461 s on 16 vCPUs (AMD EPYC)."]}